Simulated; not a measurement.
{"formula": "(C3H5ON2)(NO3)", "space_group": "Cc", "property": "effective masses", "method": {"name": "r²SCAN+rVV10 without spin–orbit coupling or phonons, as the bare bands' conductivity masses, averaged over each edge's carriers at 300 K", "program": "The DFT code and BoltzTraP2 26.3.1"}, "notes": ["A carrier's mass is the harmonic mean over directions.", "The distance to the next band is the least at one k-point, among the states within 0.1 eV of the edge.", "Values are capped at 50 mₑ. A heavier mass is only rough, and the interpolation's noise can make it far too light.", "Coordinates of k are in the reciprocal axes of the conventional cell.", "The remaining notes are on the crystal's structure and ground state.", "In a crystal of molecules, the gap in r²SCAN+rVV10 was typically 35 to 45% narrower than by G₀W₀ in our tests."], "structure": {"cell": {"a": 3.463, "b": 17.273, "c": 8.976, "beta": 89.92}, "sites": [["C", "4a", 0, 0.0817, 0], ["C", "4a", 0.0193, 0.0949, 0.8505], ["C", "4a", 0.2573, 0.1978, 0.9684], ["H", "4a", 0.1788, 0.1529, 0.1836], ["H", "4a", 0.3676, 0.1629, 0.6374], ["H", "4a", 0.3902, 0.2533, 0.9874], ["H", "4a", 0.389, 0.4675, 0.5597], ["H", "4a", 0.4368, 0.4392, 0.2559], ["O", "4a", 0.0505, 0.4046, 0.0485], ["O", "4a", 0.0816, 0.4437, 0.8192], ["O", "4a", 0.2503, 0.2044, 0.7052], ["O", "4a", 0.271, 0.1618, 0.3735], ["N", "4a", 0.1445, 0.1459, 0.0697], ["N", "4a", 0.1809, 0.1671, 0.8356], ["N", "4a", 0.4683, 0.1037, 0.4114]], "relaxed_in": "r²SCAN+rVV10", "starting_structure": "a measured one from the Crystallography Open Database"}, "values": {"electron_mass_mₑ": 14, "electron_masses_by_direction_mₑ": {"along b": 9.9, "at 5° from the normal to the bc plane": 13, "at 5° from c": 25}, "electron_density_of_states_mass_mₑ": 14, "effective_density_of_conduction_states_at_300_K_per_cm3": 1.3e+21, "conduction_bottom_at": "zone-boundary point k = (0.5, 0.5, 0.5)", "distance_to_the_next_conduction_band_eV": 0.0, "hole_mass_mₑ": 6.7, "hole_masses_by_direction_mₑ": {"at 14° from the normal to the ab plane": 2.6, "at 14° from a": 19, "along b": "over 50"}, "hole_density_of_states_mass_mₑ": 12, "effective_density_of_valence_states_at_300_K_per_cm3": 1.1e+21, "valence_top_at": "near k = (0.25, 0, 0.41)", "distance_to_the_next_valence_band_eV": 0.01}, "ground_state": {"method": "r²SCAN+rVV10", "program": "dft", "energy_above_hull_meV_per_atom": 532, "magnetic_order": "none"}, "notes_on_the_results": {"notes": ["Holes, whose edge lies at a point near k = (0.25, 0, 0.41): 2.63 mₑ at 14° from the normal to the ab plane, 19.0 at 14° from a and 80 along b, with a harmonic mean of 6.74. Their density-of-states mass, with all bands and valleys, is 12.1 mₑ. At the edge's own wavevector, the next band lies 0.15 eV lower. Among the states within 0.1 eV of the edge, that vertical distance falls to about 0.01 eV.", "The remaining notes are on the crystal's structure and ground state.", "Its volume ends 6% smaller than in the measured structure from which it began. The calculation leaves out thermal and zero-point expansion."], "on_the_method": {"known_error": "We have no test on crystals of molecules or on bands as narrow as its electrons' and holes', whose masses depend strongly on the functional, and whose real carriers often hop as small polarons."}}, "run_times": {"this_property": ["r²SCAN+rVV10 single point with band energies, 5 runs (30 atoms, 40 k-points): from 11 s (bands at 64 k-points) to 37 s (bands at 320 k-points) on 16 vCPUs (AMD EPYC), summing to 1.9 min.", "r²SCAN+rVV10 single point with band energies (30 atoms, 40 k-points, bands at 1 k-point): 9 s on 4 vCPUs (AMD EPYC).", "BoltzTraP2, band interpolation and Boltzmann transport (30 atoms, 6 bands, 578 irreducible k-points): 6 s on 4 vCPUs (AMD EPYC).", "Together these used 32 vCPU-minutes."]}}